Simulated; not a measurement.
{"series": "on β-Si₃N₄(0001) with 6.0 NH₂ and 6.0 NH per nm²: first AlCl₃ monomer binds at N–H and loses Cl as HCl; and in this step NH₃ replaces the grafted group's Cl with NH₂, releasing HCl, with or without a helper, whose own adsorption counts in energies from the gas", "what_changes": "the helping molecule", "about": "These values are gathered from the members' own records, and the series may have further members that aren't given here. A pair of members is compared in the methods that have both. The methods disagree on it if two put it in opposite orders, each by more than any stated margin, and it's otherwise too close to tell if one is within that margin. Signs are counted likewise. A percentage is null where the mean size is within the margin. Agreement between methods doesn't show that they're right.", "quantities": [{"quantity": "the adsorption energy, in eV", "methods_and_checks": ["Plane-wave PAW DFT on slabs in the DFT code, with no zero-point terms. A learned potential proposed the structures, r²SCAN+rVV10 converged them, and any other method is a single point on those. This sort of step missed our check against measurements. Against 4 measured apparent activation energies, of silanes with silica's OH and of water with Al–CH₃, with zero-point terms added, r²SCAN+rVV10 was off by 0.27 eV on average (31% of their mean size), and too low in 2. On the same structures the error was 0.26 eV (30%) in HSE06-D3(BJ), 0.28 eV (33%) in rev-vdW-DF2, 0.48 eV (56%) in RPBE. Of 5 differences over 0.3 eV between those cases, r²SCAN+rVV10 had the right sign in 3, and was off by 0.45 eV (55%) on average. One reference was measured in supercritical CO₂, and one is our slope through two measured rates. No barrier of a metal precursor, or on a nitride, was checked. As a rough test of energies, one molecule's ligand exchanges in r²SCAN+rVV10 released this share of a whole cycle's measured heat, which includes the film's condensation: 72% for Al₂O₃. RPBE has no dispersion term, so can put a state that dispersion binds, as it does a large adsorbed molecule, far too high. The methods' agreement is therefore also counted without it."], "members": [{"member": "none", "note": "Its own record lists a doubt. Its barrier is out of a deeper well, in which a bond has already changed.", "r²SCAN+rVV10": -0.44, "HSE06-D3(BJ)": -0.43, "rev-vdW-DF2": -0.41, "RPBE": -0.16, "ωB97M-V": -0.43}, {"member": "one NH₃ from the gas, which leaves bound to the hydrogen halide", "note": "Its own record lists a doubt. In its adsorbed state a bond of the surface's own has already changed. Its barrier is out of a deeper well, in which a bond has already changed.", "r²SCAN+rVV10": -0.8, "HSE06-D3(BJ)": -0.84, "rev-vdW-DF2": -0.71, "RPBE": -0.11, "ωB97M-V": -0.71}], "agreement": {"margin": 0.03, "all methods but RPBE": {"on_each_member's_sign": {"agree": 2, "disagree": 0}, "on_each_pair's_order": {"agree": 1, "disagree": 0}}, "all methods": {"on_each_member's_sign": {"agree": 2, "disagree": 0}, "on_each_pair's_order": {"agree": 0, "disagree": 1}}, "HSE06-D3(BJ) against r²SCAN+rVV10": {"on_each_member's_sign": {"agree": 2, "disagree": 0}, "on_each_pair's_order": {"agree": 1, "disagree": 0}, "mean_difference": -0.015, "mean_absolute_difference_as_percent_of_the_mean_size": 4.0, "mean_absolute_difference_in_changes_between_members_as_percent_of_their_mean_size": 13.9}, "rev-vdW-DF2 against r²SCAN+rVV10": {"on_each_member's_sign": {"agree": 2, "disagree": 0}, "on_each_pair's_order": {"agree": 1, "disagree": 0}, "mean_difference": 0.06, "mean_absolute_difference_as_percent_of_the_mean_size": 9.7, "mean_absolute_difference_in_changes_between_members_as_percent_of_their_mean_size": 16.7}, "ωB97M-V against r²SCAN+rVV10": {"on_each_member's_sign": {"agree": 2, "disagree": 0}, "on_each_pair's_order": {"agree": 1, "disagree": 0}, "mean_difference": 0.05, "mean_absolute_difference_as_percent_of_the_mean_size": 8.1, "mean_absolute_difference_in_changes_between_members_as_percent_of_their_mean_size": 22.2}, "RPBE against r²SCAN+rVV10": {"on_each_member's_sign": {"agree": 2, "disagree": 0}, "on_each_pair's_order": {"agree": 0, "disagree": 1}, "mean_difference": 0.485, "mean_absolute_difference_as_percent_of_the_mean_size": 78.2, "mean_absolute_difference_in_changes_between_members_as_percent_of_their_mean_size": 113.9}}}, {"quantity": "the reaction energy, in eV", "methods_and_checks": ["Plane-wave PAW DFT on slabs in the DFT code, with no zero-point terms. A learned potential proposed the structures, r²SCAN+rVV10 converged them, and any other method is a single point on those. This sort of step missed our check against measurements. Against 4 measured apparent activation energies, of silanes with silica's OH and of water with Al–CH₃, with zero-point terms added, r²SCAN+rVV10 was off by 0.27 eV on average (31% of their mean size), and too low in 2. On the same structures the error was 0.26 eV (30%) in HSE06-D3(BJ), 0.28 eV (33%) in rev-vdW-DF2, 0.48 eV (56%) in RPBE. Of 5 differences over 0.3 eV between those cases, r²SCAN+rVV10 had the right sign in 3, and was off by 0.45 eV (55%) on average. One reference was measured in supercritical CO₂, and one is our slope through two measured rates. No barrier of a metal precursor, or on a nitride, was checked. As a rough test of energies, one molecule's ligand exchanges in r²SCAN+rVV10 released this share of a whole cycle's measured heat, which includes the film's condensation: 72% for Al₂O₃. RPBE has no dispersion term, so can put a state that dispersion binds, as it does a large adsorbed molecule, far too high. The methods' agreement is therefore also counted without it."], "members": [{"member": "none", "note": "Its own record lists a doubt. Its barrier is out of a deeper well, in which a bond has already changed.", "r²SCAN+rVV10": 0.93, "HSE06-D3(BJ)": 0.97, "rev-vdW-DF2": 0.88, "RPBE": 0.9, "ωB97M-V": 0.94}, {"member": "one NH₃ from the gas, which leaves bound to the hydrogen halide", "note": "Its own record lists a doubt. Its barrier is out of a deeper well, in which a bond has already changed.", "r²SCAN+rVV10": 0.45, "HSE06-D3(BJ)": 0.51, "rev-vdW-DF2": 0.42, "RPBE": 0.54, "ωB97M-V": 0.6}], "agreement": {"margin": 0.03, "all methods but RPBE": {"on_each_member's_sign": {"agree": 2, "disagree": 0}, "on_each_pair's_order": {"agree": 1, "disagree": 0}}, "all methods": {"on_each_member's_sign": {"agree": 2, "disagree": 0}, "on_each_pair's_order": {"agree": 1, "disagree": 0}}, "HSE06-D3(BJ) against r²SCAN+rVV10": {"on_each_member's_sign": {"agree": 2, "disagree": 0}, "on_each_pair's_order": {"agree": 1, "disagree": 0}, "mean_difference": 0.05, "mean_absolute_difference_as_percent_of_the_mean_size": 7.2, "mean_absolute_difference_in_changes_between_members_as_percent_of_their_mean_size": 4.2}, "rev-vdW-DF2 against r²SCAN+rVV10": {"on_each_member's_sign": {"agree": 2, "disagree": 0}, "on_each_pair's_order": {"agree": 1, "disagree": 0}, "mean_difference": -0.04, "mean_absolute_difference_as_percent_of_the_mean_size": 5.8, "mean_absolute_difference_in_changes_between_members_as_percent_of_their_mean_size": 4.2}, "ωB97M-V against r²SCAN+rVV10": {"on_each_member's_sign": {"agree": 2, "disagree": 0}, "on_each_pair's_order": {"agree": 1, "disagree": 0}, "mean_difference": 0.08, "mean_absolute_difference_as_percent_of_the_mean_size": 11.6, "mean_absolute_difference_in_changes_between_members_as_percent_of_their_mean_size": 29.2}, "RPBE against r²SCAN+rVV10": {"on_each_member's_sign": {"agree": 2, "disagree": 0}, "on_each_pair's_order": {"agree": 1, "disagree": 0}, "mean_difference": 0.03, "mean_absolute_difference_as_percent_of_the_mean_size": 8.7, "mean_absolute_difference_in_changes_between_members_as_percent_of_their_mean_size": 25.0}}}]}